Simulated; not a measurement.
{"material": "C2/c Cu₆Sn₅(110) on Pbam Ru₅Si₃(010)", "family": "joints between two conductors", "design": {"substrate": "Ru5Si3", "film": "Cu6Sn5", "fit": 1}, "method": "One abrupt interface between two stoichiometric slabs in vacuum, at 0 K, with the film strained to the substrate. Indices are on the axes of each space group's standard setting. Each crystal was relaxed beforehand in r²SCAN+rVV10 in VASP. The learned potential PET-MAD ranked its faces and endings, and with D3 chose the arrangement, and but for magnetic metals and some other magnets set the film's thinning and inner displacements and each slab's far face, which DFT holds as they are. r²SCAN+rVV10 in our DFT code (PAW, 480 eV, dipole correction) relaxed up to 6 Å on each side of the interface, and the same atoms of each slab alone, for up to three pairs of endings. The values are those of the pair with the highest work of separation less the cost of its two cuts, which is the potential's less what the bare slabs gain in DFT.", "check_against_measurements": {"summary": "The works were compared with published values for 30 pairs. The 6 pairs of solid elements, whose values rest on estimated surface energies, were 0.27 J/m² off (root mean square), but the 24 of a metal on a carbide, nitride or boride, mostly measured as liquid drops and then raised by 28% (the median by which the solid metals' calculated surface energies exceed their liquids' measured surface tensions), were 1.3 J/m² too high on average, and their differences hardly beat predicting none (1.15 against 1.26 J/m²). The work functions of 41 faces, nearly all of elements, were 0.31 eV off, and 0.11 eV too low on average. Works between other compounds, and the distance, are unchecked. About a fifth of the library was added after this comparison: most of its magnets, ordered alloys and semimetals, every crystal of over 24 atoms, and those with Pr, Nd or a noble gas.", "properties": {"work of separation": {"bar": "missed, with an error in a change of 1.18 J/m², against a bar of 0.45 and 1.44 for predicting no change", "least_change_taken_as_resolved": "1.45 J/m²"}, "contact potential": {"bar": "missed, with an error in a change of 0.41 eV, against a bar of 0.30 and 0.82 for predicting no change", "least_change_taken_as_resolved": "0.45 eV"}}}, "warnings": ["Nothing tests how far the two crystals would react in time, or whether this interface could be grown. Other faces, endings or oxygen contents can give very different values."], "caution": "Some of these results are doubtful; see the notes after them.", "substrate": {"formula": "Ru5Si3", "space_group": "Pbam", "lattice_lengths_A": [5.232, 9.775, 4.016], "face": "(010)", "cells_in_the_ending": 1, "outer_planes_before_relaxing": "RuSi, RuSi at 1.2 Å, Ru at 2.2 Å, Ru at 2.7 Å", "on_the_relaxed_bare_face": "each element's outermost atom lies at a depth of 0.0 Å for Si and 0.1 Å for Ru", "bare_work_function_eV": 4.58}, "film": {"formula": "Cu6Sn5", "space_group": "C2/c", "lattice_lengths_A": [10.944, 7.237, 9.824], "face": "(110)", "cells_in_the_ending": 1, "outer_planes_before_relaxing": "Cu₂, Sn at 0.3 Å, Cu₂Sn₂ at 1.3 Å, Cu at 1.6 Å", "on_the_relaxed_bare_face": "each element's outermost atom lies at a depth of 0.0 Å for Sn and 0.2 Å for Cu", "note": "The lattice lengths are the unstrained crystal's, and the bare levels the strained film's.", "bare_work_function_eV": 4.34}, "fit": "1 cell of Cu₆Sn₅(110) on 3 of Ru₅Si₃(010), with [1-10] along [101], in 63.0 Å² and 116 atoms; the film is strained by +2.1% and −3.5% in the plane and +0.9% along its normal", "values": {"work_of_separation_J_per_m2": 3.06, "shortest_distance_across_A": 2.41, "contact_potential_eV": -0.24}, "standard_errors": {}, "definitions": {"work_of_separation_J_per_m2": "The energy to part the interface into two relaxed slabs, with the film still strained.", "shortest_distance_across_A": "The shortest distance between an atom of the substrate and one of the film.", "contact_potential_eV": "The film's work function less the substrate's, on the bare faces that join."}, "search": ["the learned potential PET-MAD, with D3's dispersion, relaxed 126 placings of 9 pairs of endings, and has a work of separation of 3.37 J/m² for this one", "Ru₅Si₃ ends, before relaxing and in one cell of its face, in RuSi, RuSi at 1.2 Å, Ru at 2.2 Å, Ru at 2.7 Å", "Cu₆Sn₅ ends, before relaxing and in one cell of its face, in Cu₂, Sn at 0.3 Å, Cu₂Sn₂ at 1.3 Å, Cu at 1.6 Å"], "other_endings": ["in the same DFT with Ru₅Si₃ ending in RuSi, Ru at 1.2 Å, Ru at 1.6 Å, RuSi at 2.6 Å and Cu₆Sn₅ ending in CuSn, Cu₂Sn₂ at 1.0 Å, Cu at 1.3 Å, Sn at 1.9 Å (the cut goes through a plane of Cu₂Sn, and leaves it partly filled, with CuSn), which ranks 0.16 J/m² behind: contact potential −0.24 eV and work of separation 2.89 J/m², with a bare work function of 4.70 eV for Ru₅Si₃, a bare work function of 4.46 eV for Cu₆Sn₅ and Cu–Si nearest across (its joined cell's furthest atom, of Cu, moved 1.89 Å; less sure, for a rearranged joined cell)", "in the same DFT with Ru₅Si₃ ending in RuSi, Ru at 1.2 Å, Ru at 1.6 Å, RuSi at 2.6 Å and Cu₆Sn₅ ending in Sn, CuSn at 0.7 Å, CuSn at 1.1 Å, Cu₂Sn₂ at 2.1 Å, which ranks 0.35 J/m² behind: contact potential −0.26 eV and work of separation 2.69 J/m², with a bare work function of 4.70 eV for Ru₅Si₃, a bare work function of 4.44 eV for Cu₆Sn₅ and Cu–Si nearest across (its joined cell's furthest atom, of Sn, moved 1.86 Å; less sure, for a rearranged joined cell)"], "bonding": "shortest distance across 2.41 Å (Cu–Si, the film's atom first); contacts within 1.17 times their covalent radii and 0.7 Å of both atoms' shortest: Cu–Si 6.3 per nm² at 2.41–2.70 Å, Cu–Ru 17.5 per nm² at 2.51–2.94 Å, Sn–Ru 7.9 per nm² at 2.62–2.81 Å", "structure": {"cell_A": [[4.016, 5.232, 0.0], [-8.032, 5.232, 0.0], [0.0, 0.0, 40.32]], "symbols": "Ru Si Ru Ru Si Ru Ru Si Ru Si Ru Ru Si Ru Ru Si Ru Si Ru Ru Si Ru Ru Si Ru Si Ru Ru Si Ru Ru Si Ru Si Ru Ru Si Ru Ru Si Ru Si Ru Ru Si Ru Ru Si Ru Si Ru Ru Si Ru Ru Si Ru Si Ru Ru Si Ru Ru Si Ru Si Ru Ru Si Ru Ru Si Sn Sn Cu Cu Sn Sn Sn Cu Cu Cu Sn Cu Cu Sn Cu Cu Cu Sn Sn Sn Cu Cu Sn Sn Cu Cu Sn Sn Sn Cu Cu Cu Sn Cu Cu Sn Cu Cu Cu Sn Sn Sn Cu Cu", "substrate_atoms": 72, "positions_from_the_learned_potential_A": [[-6.02, 4.87, 7.17], [-2.01, 7.59, 7.26], [-4.01, 5.99, 7.94], [-4.02, 8.53, 8.36], [-6.02, 4.41, 9.44], [-2.01, 6.96, 9.61], [-4.02, 5.2, 10.56], [-4.02, 7.86, 10.64], [-2.01, 8.72, 11.73], [-2.01, 5.91, 11.96], [-4.02, 7.02, 12.84], [-4.02, 9.64, 13.29], [-2.01, 8.53, 14.18], [-2.01, 6.1, 14.44], [-4.02, 7.83, 15.49], [-4.01, 5.19, 15.48], [-6.05, 4.33, 16.54], [-2.01, 7.13, 16.8], [-4.07, 6.01, 17.65], [-4.02, 8.6, 18.16], [-6.06, 4.54, 19.0], [-2.03, 6.87, 19.23], [-4.04, 5.1, 20.25], [-3.94, 7.76, 20.41], [2.01, 4.87, 7.17], [-6.03, 7.59, 7.26], [0.0, 0.76, 7.94], [-0.0, 3.3, 8.36], [2.01, 4.41, 9.44], [-6.02, 6.96, 9.61], [-4.02, 10.43, 10.56], [0.0, 2.63, 10.64], [2.01, 3.49, 11.73], [-6.02, 5.91, 11.96], [-0.0, 1.79, 12.84], [0.0, 4.41, 13.29], [2.01, 3.3, 14.18], [-6.02, 6.1, 14.44], [-0.01, 2.61, 15.51], [-0.0, 0.01, 15.49], [2.02, 4.34, 16.53], [-6.04, 7.17, 16.87], [-0.01, 0.8, 17.71], [0.05, 3.42, 18.18], [2.01, 4.7, 18.92], [-5.98, 6.92, 19.38], [-4.07, 10.34, 20.27], [0.09, 2.51, 20.33], [-2.01, 4.87, 7.17], [-2.01, 2.36, 7.26], [0.0, 5.99, 7.94], [-4.02, 3.3, 8.36], [-2.01, 4.41, 9.44], [-2.01, 1.72, 9.61], [0.0, 5.2, 10.56], [-4.02, 2.63, 10.64], [-2.01, 3.49, 11.73], [2.01, 5.91, 11.96], [0.0, 7.02, 12.84], [-4.02, 4.41, 13.29], [-2.01, 3.3, 14.18], [2.01, 6.1, 14.44], [0.01, 7.83, 15.5], [-0.0, 5.22, 15.5], [-2.0, 4.37, 16.6], [-1.99, 1.96, 16.87], [0.08, 6.03, 17.71], [-4.06, 3.38, 18.15], [-1.98, 4.48, 19.06], [-2.01, 1.9, 19.45], [0.08, 5.21, 20.4], [-0.15, 7.76, 20.37], [-2.49, 9.16, 33.15], [-3.89, 6.24, 32.73], [-0.04, 0.61, 32.21], [-4.09, 3.49, 32.15], [-0.28, 5.94, 32.33], [-1.75, 2.4, 31.45], [1.68, 2.33, 31.41], [1.91, 4.97, 31.14], [-2.01, 7.52, 31.02], [-2.39, 4.93, 30.96], [-3.64, 9.46, 30.27], [-0.12, 4.15, 30.03], [-4.13, 6.76, 29.95], [-4.6, 4.1, 29.6], [2.17, 3.44, 29.01], [-6.24, 6.07, 28.88], [-2.15, 3.41, 28.82], [-1.68, 6.14, 28.76], [1.45, 6.0, 28.68], [0.05, 2.5, 27.73], [3.83, 5.02, 27.73], [-0.08, 7.78, 27.43], [-4.36, 7.4, 27.28], [-5.91, 4.48, 26.68], [1.96, 4.06, 26.41], [-2.03, 6.84, 26.22], [-2.28, 4.16, 26.24], [0.38, 5.9, 25.36], [-0.44, 0.52, 25.03], [-0.01, 3.22, 25.18], [-4.1, 5.88, 25.15], [-4.41, 3.19, 24.96], [-5.78, 7.74, 23.99], [-2.11, 2.52, 24.02], [-6.13, 5.04, 24.05], [-2.61, 7.59, 23.75], [-6.1, 6.02, 21.79], [-4.0, 9.48, 22.69], [-0.14, 6.92, 22.79], [-3.85, 4.45, 22.75], [-0.54, 4.19, 22.76], [2.22, 6.15, 21.99], [2.02, 3.44, 21.43], [-2.15, 6.2, 21.66]], "relaxed_positions_A": [[-6.02, 4.87, 7.17], [-2.01, 7.59, 7.26], [-4.01, 5.99, 7.94], [-4.02, 8.53, 8.36], [-6.02, 4.41, 9.44], [-2.01, 6.96, 9.61], [-4.02, 5.2, 10.56], [-4.02, 7.86, 10.64], [-2.01, 8.72, 11.73], [-2.01, 5.91, 11.96], [-4.02, 7.02, 12.84], [-4.02, 9.64, 13.29], [-2.01, 8.53, 14.18], [-2.01, 6.1, 14.44], [-4.02, 7.84, 15.48], [-4.01, 5.21, 15.48], [-6.05, 4.34, 16.56], [-2.01, 7.15, 16.83], [-4.07, 6.03, 17.67], [-4.03, 8.62, 18.17], [-6.07, 4.58, 18.98], [-2.02, 6.87, 19.27], [-4.06, 5.13, 20.25], [-3.94, 7.78, 20.42], [2.01, 4.87, 7.17], [-6.03, 7.59, 7.26], [0.0, 0.76, 7.94], [-0.0, 3.3, 8.36], [2.01, 4.41, 9.44], [-6.02, 6.96, 9.61], [-4.02, 10.43, 10.56], [0.0, 2.63, 10.64], [2.01, 3.49, 11.73], [-6.02, 5.91, 11.96], [0.0, 1.79, 12.84], [0.0, 4.41, 13.29], [2.01, 3.3, 14.18], [-6.02, 6.1, 14.44], [-0.01, 2.63, 15.5], [0.0, 0.02, 15.49], [2.02, 4.36, 16.54], [-6.04, 7.19, 16.89], [-0.02, 0.81, 17.72], [0.05, 3.44, 18.18], [2.01, 4.75, 18.91], [-5.98, 6.95, 19.39], [-4.05, 10.37, 20.28], [0.09, 2.54, 20.34], [-2.01, 4.87, 7.17], [-2.01, 2.36, 7.26], [0.0, 5.99, 7.94], [-4.02, 3.3, 8.36], [-2.01, 4.41, 9.44], [-2.01, 1.72, 9.61], [0.0, 5.2, 10.56], [-4.02, 2.63, 10.64], [-2.01, 3.49, 11.73], [2.01, 5.91, 11.96], [0.0, 7.02, 12.84], [-4.02, 4.41, 13.29], [-2.01, 3.3, 14.18], [2.01, 6.1, 14.44], [0.01, 7.84, 15.51], [-0.01, 5.24, 15.5], [-2.0, 4.4, 16.63], [-1.99, 1.99, 16.91], [0.08, 6.05, 17.73], [-4.07, 3.41, 18.17], [-1.97, 4.49, 19.1], [-2.01, 1.92, 19.48], [0.1, 5.22, 20.43], [-0.16, 7.79, 20.4], [-2.48, 9.18, 33.18], [-3.88, 6.26, 32.76], [-0.03, 0.63, 32.25], [-4.08, 3.52, 32.19], [-0.26, 5.97, 32.37], [-1.74, 2.42, 31.49], [1.69, 2.35, 31.44], [1.92, 4.99, 31.17], [-2.0, 7.54, 31.06], [-2.38, 4.95, 30.99], [-3.63, 9.48, 30.31], [-0.11, 4.17, 30.06], [-4.12, 6.78, 29.98], [-4.59, 4.12, 29.63], [2.18, 3.46, 29.04], [-6.23, 6.09, 28.91], [-2.14, 3.43, 28.85], [-1.67, 6.16, 28.8], [1.46, 6.03, 28.72], [0.06, 2.52, 27.77], [3.84, 5.04, 27.76], [-0.07, 7.8, 27.47], [-4.35, 7.42, 27.32], [-5.91, 4.47, 26.71], [1.96, 4.06, 26.45], [-2.04, 6.87, 26.26], [-2.28, 4.17, 26.26], [0.37, 5.91, 25.42], [-0.46, 0.51, 25.06], [-0.04, 3.23, 25.21], [-4.11, 5.88, 25.19], [-4.4, 3.18, 24.97], [-5.79, 7.77, 24.06], [-2.12, 2.49, 24.04], [-6.14, 5.04, 24.09], [-2.63, 7.58, 23.78], [-6.13, 6.04, 21.83], [-4.01, 9.49, 22.72], [-0.14, 6.91, 22.82], [-3.88, 4.46, 22.78], [-0.59, 4.19, 22.79], [2.23, 6.16, 22.0], [2.03, 3.43, 21.46], [-2.16, 6.19, 21.68]], "largest_force_eV_per_A": 0.029}, "notes_on_the_results": {"warnings": ["The joined cell has rearranged, moving an atom of Cu in Cu₆Sn₅ by 2.2 Å, and another search could end elsewhere."]}, "run_times": ["structure search with the learned potential PET-MAD and D3 (116 atoms): 501 s on 16 vCPUs (AMD EPYC).", "r²SCAN+rVV10 relaxation of a slab in our DFT code, 8 runs (44 to 116 atoms): 43 to 471 s each on 16 vCPUs (AMD EPYC).", "r²SCAN+rVV10 single point of a slab in our DFT code, 8 runs (44 to 116 atoms): 51 to 403 s each on 16 vCPUs (AMD EPYC, Intel Xeon)."]}